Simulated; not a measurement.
{"formula": "MgHf2O5", "space_group": "Cmcm", "property": "dielectric response", "method": {"name": "r²SCAN perturbation theory, at 0 K", "program": "dft", "known_error": "In our tests against measurements, in r²SCAN, electronic permittivities under 5, in transition metals' compounds, were typically 10% off (4 crystals), and static ones under 20 were 4% off (85, mostly measured at room temperature)."}, "notes": ["The indices and the reflectance, at normal incidence, hold well below the gap and above the vibrations, and the polarisability is by Clausius and Mossotti's relation. A single permittivity is a mean over directions, and the single index and the reflectance follow from the mean electronic permittivity. The principal indices are listed lowest first, and the birefringence is their spread.", "Tensors have x along a and y in the plane of a and b, and a Born tensor is that of the atom at its site's listed position, with a row for each direction of the field. An element's sites are numbered in the structure's order.", "The listed frequencies are harmonic, at Γ and transverse, with each degenerate set given once. Stability away from Γ wasn't calculated.", "The values leave out spin–orbit coupling.", "The remaining notes are on the crystal's structure and ground state.", "The gap in r²SCAN is typically 20 to 30% too narrow, by our tests."], "structure": {"cell": {"a": 3.953, "b": 10.297, "c": 10.407}, "sites": [["Mg", "4c", 0, 0.1854, 0.25], ["Hf", "8f", 0, 0.1369, 0.5684], ["O", "4c", 0, 0.7717, 0.25], ["O", "8f", 0, 0.0491, 0.1136], ["O", "8f", 0, 0.3063, 0.0672]], "relaxed_in": "r²SCAN", "starting_structure": "a guess, made by putting other elements into another crystal's structure, and relaxing or resizing it with learned potentials"}, "values": {"static_permittivity": 11.7, "electronic_permittivity": 3.56, "ionic_permittivity": 8.14, "refractive_index": 1.89, "principal_refractive_indices": [1.857, 1.883, 1.92], "birefringence": 0.063, "reflectance_below_the_gap": 0.094, "electronic_polarisability_Å3_per_formula_unit": 11.6, "static_permittivity_tensor": [[11.0, 0, 0], [0, 11.1, 0], [0, 0, 13.0]], "electronic_permittivity_tensor": [[3.55, 0, 0], [0, 3.69, 0], [0, 0, 3.45]], "born_charges_e": [{"site": "Mg", "mean": 2.17, "tensor": [[1.87, 0, 0], [0, 2.18, 0], [0, 0, 2.45]]}, {"site": "Hf", "mean": 4.75, "tensor": [[4.84, 0, 0], [0, 5.01, 0.33], [0, 0.64, 4.4]]}, {"site": "O1", "mean": -2.38, "tensor": [[-1.85, 0, 0], [0, -1.68, 0], [0, 0, -3.62]]}, {"site": "O2", "mean": -2.16, "tensor": [[-1.0, 0, 0], [0, -3.24, 0.25], [0, 0.16, -2.22]]}, {"site": "O3", "mean": -2.49, "tensor": [[-3.85, 0, 0], [0, -2.02, -0.44], [0, -0.22, -1.59]]}], "infrared_active_frequencies_cm-1": [66, 131, 212, 266, 267, 295, 314, 341, 347, 348, 372, 395, 466, 555, 582, 617, 689, 699], "permittivity_that_each_adds": [0.16, 0.0, 0.03, 1.91, 0.49, 0.19, 0.33, 0.94, 0.05, 1.27, 0.72, 0.41, 0.69, 0.69, 0.02, 0.0, 0.03, 0.2], "other_optical_frequencies_cm-1": [75, 115, 128, 130, 150, 163, 167, 171, 202, 233, 239, 301, 312, 344, 362, 362, 372, 444, 465, 474, 519, 535, 636, 641, 645, 732, 746], "highest_polar_longitudinal_frequency_cm-1": 799}, "ground_state": {"method": "r²SCAN", "program": "dft", "energy_above_hull_meV_per_atom": 42, "magnetic_order": "none"}, "notes_on_the_results": {"notes": ["Of the 8.14 that the ions add to the mean permittivity, 1.91 comes from the vibration at 266 cm⁻¹ (kinetic energy 76% O and 18% Mg), 1.27 from that at 348 cm⁻¹ (91% O) and 0.94 from that at 341 cm⁻¹ (95% O). The lowest vibration that adds 0.1 or more is at 66 cm⁻¹ (85% Hf and 15% O), and adds 0.16. The polar vibrations' mean frequency, weighted by what each adds and taken over inverse squares, is 272 cm⁻¹.", "The lowest optical vibration's kinetic energy is 85% Hf and 15% O, and the highest one's 90% O.", "The structure's symmetry forbids piezoelectricity."]}, "run_times": {"this_property": ["r²SCAN DFPT Γ-point phonons, permittivity and Born charges with their ground state (16 atoms, 48 k-points, further k-points of its own for the field's response): 34 s on 16 vCPUs (AMD EPYC)."]}}